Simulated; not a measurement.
{"formula": "V2Ru3Ir3", "space_group": "Pm", "property": "Mössbauer parameters", "of": {"nucleus": "99Ru"}, "method": {"name": "r²SCAN", "program": "dft", "known_error": "In our tests its isomer shifts missed 11 measured ones by 0.06 mm/s on average, of a range of 1.9."}, "notes": ["The parameters are for atoms at rest. Velocities are for the γ ray of 89.4 keV. The coupling is eQVzz, for the excited level's tabulated quadrupole moment Q of +231 mb (Stone, IAEA, INDC(NDS)-0833, 2021). A site's number counts its element's sites in the structure's order.", "The isomer shift is against Ru metal, from the density at the nucleus by a straight line that is fitted to the measured shifts of 11 sites. Four of those are complex ions, which we calculated in salts of our own choice. We haven't compared this nucleus's calculated couplings with measured ones.", "Spin–orbit coupling is left out, which can move the gradients at and beside Ir. In our tests it moved some heavy elements' by next to nothing, and Bi's in Bi₂Se₃ by over half.", "Where the asymmetry is near 1, the signs and Vzz's axis say little."], "structure": {"cell": {"a": 5.411, "b": 4.281, "c": 5.421, "beta": 119.95}, "sites": [["V", "1a", 0, 0, 0], ["V", "1b", 0.3428, 0.5, 0.6733], ["Ru", "1a", 0.5053, 0, 0.9978], ["Ru", "1a", 0.5075, 0, 0.5124], ["Ru", "1b", 0.8366, 0.5, 0.6754], ["Ir", "1a", 0.0069, 0, 0.5066], ["Ir", "1b", 0.3358, 0.5, 0.1678], ["Ir", "1b", 0.8359, 0.5, 0.1646]], "relaxed_in": "r²SCAN", "starting_structure": "a calculated one from the Open Quantum Materials Database"}, "values": {"sites": {"Ru1": {"isomer_shift_mm_per_s": -0.01, "quadrupole_coupling_mm_per_s": -0.18, "Vzz_1e21_V_per_m2": -2.38, "asymmetry": 0.87, "Vzz_axis": "along b"}, "Ru2": {"isomer_shift_mm_per_s": 0.01, "quadrupole_coupling_mm_per_s": -0.1, "Vzz_1e21_V_per_m2": -1.34, "asymmetry": 0.8, "Vzz_axis": "along b"}, "Ru3": {"isomer_shift_mm_per_s": -0.01, "quadrupole_coupling_mm_per_s": -0.12, "Vzz_1e21_V_per_m2": -1.58, "asymmetry": 0.58, "Vzz_axis": "along b"}}, "mean_isomer_shift_mm_per_s": 0.0}, "ground_state": {"method": "r²SCAN", "program": "dft", "energy_above_hull_meV_per_atom": 3, "magnetic_order": "none"}, "notes_on_the_results": {"notes": ["By Löwdin's projections, Ru1's d orbitals hold 7.27 electrons, and dxy + dx²−y² − (dxz + dyz)/2 − dz² is +0.02, with z along the axis of Vzz; Ru2's d orbitals hold 7.27 electrons, and dxy + dx²−y² − (dxz + dyz)/2 − dz² is +0.02, with z along the axis of Vzz; Ru3's d orbitals hold 7.27 electrons, and dxy + dx²−y² − (dxz + dyz)/2 − dz² is 0.00, with z along the axis of Vzz. These counts move charge from anions to cations, so they compare only between sites with like neighbours, and to about 0.03 electron. A positive imbalance makes Vzz more positive, but uneven p orbitals, which aren't counted, often outweigh it."]}, "run_times": {"this_property": ["r²SCAN single point with electric field gradients, 2 runs (8 atoms): 43 s (1,728 k-points) and 74 s (3,510 k-points) on 16 vCPUs (AMD EPYC).", "r²SCAN single point (8 atoms, 900 k-points): 33 s on 16 vCPUs (AMD EPYC).", "Together these used 40 vCPU-minutes."]}}